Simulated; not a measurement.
{"step": "CH2CO* → CH2C* + O*", "face": "Mo(110)", "about": "Part of a network of reactions for the thermal atomic layer deposition of Mo on itself. The slab was cut from the crystal at rev-vdW-DF2's lattice (a = 3.149 Å), and is 6.7 Å thick, with its lowest 50% of atoms held. In rev-vdW-DF2's tests of this slab with Cl, CO and an adatom, a finer k-mesh than the energies' moved an energy of adsorption by up to 0.03 eV (1.5%), a wider cell (where the site was the same) by 0.02 eV (0.8%), and more held layers by 0.02 eV (0.9%), where the percentages are of those energies' mean size. ", "method": "Plane-wave PAW DFT in our DFT code. rev-vdW-DF2 made the structures and vibrations, from starts that learned potentials proposed, and r²SCAN+rVV10, optB88-vdW and RPBE are single points on those structures. optB88-vdW is close kin to rev-vdW-DF2, so their agreement shows little, and RPBE has no dispersion, so it binds large fragments too weakly. A star marks what is adsorbed. Each fragment is alone in its cell on a clean face, where a film that grows is crowded and rough. Energies are electronic, with no zero-point energy unless they say so. The slab is Mo64, with its lowest 32 atoms held, in a cell of 1.12 nm² by 22.5 Å, with a dipole correction. Its k-mesh is 2×2 shifted for structures and 3×3 for energies, which are extrapolated from a Gaussian smearing of 0.2 eV. Each energy had a search for lower electronic states. rev-vdW-DF2's also tested for a magnet, and the other methods have spin only where it found one. Wavenumbers are with the slab held still, so by the reduced mass the stretch of a bond to one of its atoms is too low, by up to about half where that atom is much the lighter. Reactants and products are each at their lowest found, and apart, from runs that aren't among those timed here. Free molecules and solids were relaxed in rev-vdW-DF2 too, in cells and meshes of their own, and each method has one cutoff for them and the slab. Atoms count as bonded within 1.22 times the sum of their covalent radii plus 0.1 Å, and hollows of different stacking aren't told apart.", "search": "The learned potential PET-MAD began 18 scans and 40 guesses with the bonds half made, and refined the lowest, which it also tried at 24 other places. Another learned potential climbed from 32 copies of the lowest tops. DFT tried 4 of the lowest paths, and a lower one may exist. Moves between sites and conformers are taken to be faster than the step. One calculator jumped between all these structures, which is the likely cause of any warning on its trajectory's energy.", "known_errors": ["Against 15 barriers of small molecules on Ru, Rh, Ir and NiAl, derived from measurements (three are those of functionals that match molecular beams, one of them RPBE), the mean absolute error was 0.41 eV (46% of the mean size) in rev-vdW-DF2, 0.50 (55%) in r²SCAN+rVV10, 0.35 (39%) in optB88-vdW and 0.16 (18%) in RPBE. On average rev-vdW-DF2 put the 7 from the gas 0.56 eV (77%) too low, the 5 splittings on the surface 0.29 eV (31%) too low and the 3 recombinations 0.28 eV (22%) too high. In rev-vdW-DF2, 29 differences between them of over 0.2 eV (0.87 on average) were 58% off, and 86% had the right sign. So rev-vdW-DF2 missed our pass mark (0.2 eV and 25%, with differences under 50% off and 85% right in sign). RPBE met it. Trends between faces are barely tested. No measured case had a halogen, a precursor or a large ligand, or was on Mo or a silicide.", "A random 162 steps were searched again on PET-MAD alone, about three times as hard and from another seed. In rev-vdW-DF2 its top was over 0.1 eV lower (about 14% of a typical barrier) in 24, and that much higher in 11. Only 10 of the lower ones were converged saddles that lead to the products, and those were at most 0.5 eV lower.", "As a test of the program alone, VASP made r²SCAN+rVV10 single points on the same structures for 1099 steps of smaller fragments without spin. Its barriers differed from our DFT code's by a mean 0.004 eV (0.6% of their mean size), and by at most 0.03."], "outcome": "The top is a saddle that was converged on DFT's forces, with a negative curvature along its mode. DFT relaxations from its two sides gave the structures before and after it. Those could stop at 0.05 eV/Å, so either may be a shelf and no true minimum.", "top_above_the_reactants_eV": {"rev-vdW-DF2": 0.46, "r²SCAN+rVV10": 0.45, "optB88-vdW": 0.46, "RPBE": 0.54, "range": "0.09 eV, 19% of their mean size (0.01 eV without RPBE)"}, "top_above_the_free_molecule_eV": {"rev-vdW-DF2": -2.36, "r²SCAN+rVV10": -2.62, "optB88-vdW": -2.33, "RPBE": -1.31, "range": "1.31 eV, 61% of their mean size (0.29 eV without RPBE)", "signs": "agree"}, "reaction_energy_eV": {"rev-vdW-DF2": -1.58, "r²SCAN+rVV10": -1.73, "optB88-vdW": -1.56, "RPBE": -1.49, "range": "0.24 eV, 15% of their mean size (0.17 eV without RPBE)", "signs": "agree"}, "rates": {"about": "By transition-state theory, at kT/h over the highest in free energy of the top and the two sides, with no tunnelling, diffusion or count of equivalent paths. Where two fragments meet, a constant is per site, and is to be multiplied by both coverages. The adsorbate's atoms vibrate harmonically on a rigid slab, with imaginary modes and those under 50 cm⁻¹ raised to that, which understates the entropy of what is loosely bound.", "°C": [200, 300, 400], "forward": {"rev-vdW-DF2_zero_point_change_to_the_top_eV": -0.06, "rev-vdW-DF2_prefactor_over_the_top_at_300_°C_per_s": "1.2e+13", "log10_rate_constant_per_s": {"rev-vdW-DF2": [8.7, 9.5, 10.1], "r²SCAN+rVV10": [8.9, 9.7, 10.2], "optB88-vdW": [8.8, 9.6, 10.1], "RPBE": [8.0, 8.9, 9.6], "range": [0.9, 0.8, 0.6], "range_without_RPBE": [0.2, 0.2, 0.1]}}, "backward": {"rev-vdW-DF2_zero_point_change_to_the_top_eV": 0.01, "rev-vdW-DF2_prefactor_over_the_top_at_300_°C_per_s": "1.0e+13", "log10_rate_constant_per_s": {"rev-vdW-DF2": [-8.8, -5.0, -2.3], "r²SCAN+rVV10": [-10.2, -6.2, -3.3], "optB88-vdW": [-8.6, -4.8, -2.1], "RPBE": [-8.7, -4.9, -2.2], "range": [1.6, 1.4, 1.2], "range_without_RPBE": [1.6, 1.4, 1.2]}}, "from_the_gas": {"about": "Of an ideal gas that is trapped at every collision, and then either leaves or takes this step, on 15 sites a nm².", "collisions_per_site_and_s_at_10_Pa": [12000.0, 11000.0, 10000.0], "log10_chance_per_collision": {"rev-vdW-DF2": [0.0, 0.0, 0.0], "r²SCAN+rVV10": [0.0, 0.0, 0.0], "optB88-vdW": [0.0, 0.0, 0.0], "RPBE": [0.0, 0.0, 0.0], "range": [0.0, 0.0, 0.0], "range_without_RPBE": [0.0, 0.0, 0.0]}}}, "in_rev-vdW-DF2": {"apart": {"CH2CO*": "C to 1 Mo; C to 3 Mo; O to 2 Mo", "CH2C*": "C to 3 Mo; C to 2 Mo", "O*": "O to 3 Mo"}, "along_the_path": {"before": {"eV_against_the_top_on_the_structures_mesh": -0.32, "parting_C4–O5_Å": 1.42, "bonded": "C to 1 Mo; C to 3 Mo; O to 2 Mo"}, "top": {"eV_against_the_top_on_the_structures_mesh": 0.0, "parting_C4–O5_Å": 1.79, "bonded": "C to 1 Mo; C to 2 Mo; O to 3 Mo"}, "after": {"eV_against_the_top_on_the_structures_mesh": -1.97, "parting_C4–O5_Å": 3.78, "bonded": "C to 2 Mo; C to 3 Mo; O to 3 Mo"}}, "at_the_top": {"bonds_to_the_slab_Å": {"C1–Mo(s)": [2.39], "C4–Mo(s)": [2.07, 2.14], "O5–Mo(s)": [2.06, 2.12, 2.31]}, "own_bonds_Å": {"C1–H2": 1.09, "C1–H3": 1.1, "C1–C4": 1.4}, "bader_charge_e": -1.43, "bader_charges_e": {"C1": -0.18, "H2": 0.08, "H3": 0.05, "C4": -0.38, "O5": -0.99}, "work_function_eV": {"clean": 4.84, "with_it": 4.66}, "d_band_centre_of_the_bonded_atoms_when_clean_eV": -0.21, "largest_move_of_a_slab_atom_Å": 0.13, "wavenumbers_cm-1": "494i 124 229 244 304 366 500 526 582 813 932 1231 1390 2997 3082", "structure_Å": "C1 0.00 0.00 2.33; H2 -0.69 0.62 2.90; H3 1.03 -0.02 2.70; C4 -0.43 -1.09 1.57; O5 -2.17 -0.72 1.37; Mo(s) -0.64 0.42 0.06; Mo(s) 0.28 -2.33 0.07; Mo(s) -2.46 -2.30 0.07; Mo(s) -3.43 0.35 0.05"}}, "notes": ["No barrier was sought between the gas and its adsorbed state."], "run_times": ["a search for a fragment's poses with the learned potential PET-MAD (69 atoms): 144 s on 16 vCPUs (AMD EPYC).", "a search for a step's saddles with the learned potential PET-MAD (69 atoms): 569 s on 16 vCPUs (AMD EPYC).", "rev-vdW-DF2 search for a saddle and its ends in our DFT code, with the learned potential PET-MAD choosing the steps, 2 runs (69 atoms): 315 to 753 s each on 16 vCPUs (AMD EPYC).", "rev-vdW-DF2 relaxation of a slab in our DFT code (64 atoms): 29 s on 16 vCPUs (AMD EPYC).", "rev-vdW-DF2 single point on a slab in our DFT code, with a search for lower electronic states, 3 runs (64 to 69 atoms): 19 to 242 s each on 16 vCPUs (AMD EPYC).", "r²SCAN+rVV10 single point on a slab in our DFT code, with a search for lower electronic states, 2 runs (64 to 69 atoms): 123 to 158 s each on 16 vCPUs (AMD EPYC).", "optB88-vdW single point on a slab in our DFT code, with a search for lower electronic states, 2 runs (64 to 69 atoms): 37 to 46 s each on 16 vCPUs (AMD EPYC).", "RPBE single point on a slab in our DFT code, with a search for lower electronic states, 2 runs (64 to 69 atoms): 32 to 57 s each on 16 vCPUs (AMD EPYC).", "searches for saddles and their ends with a learned potential, and not DFT (69 atoms): 16 s on one shared H100.", "rev-vdW-DF2 force constants of an adsorbate by finite differences in our DFT code (69 atoms): 342 s on 16 vCPUs (AMD EPYC)."]}